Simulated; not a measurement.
{"formula": "CeTiO3Cl", "space_group": "C2/m", "property": "magnetic ground state among collinear orders", "method": {"name": "r²SCAN+U (U = 1 eV on Ce and 1.4 eV on Ti)", "program": "dft", "known_error": "On oxides and halides of Ce and uranium we have tested it on only two measured magnets, which are too few to give its error."}, "notes": ["The moments are spins alone, and a site's is that within a sphere whose radius is about 0.4 of its atom's shortest bond.", "The electrons with a U may settle in several states, and this is the lowest that a search found in this cell. The moment on Ce is the spin alone, without the orbital moment, which opposes the spin and is usually larger.", "In our tests on UO₂, CeO₂ and CeF₃, the gap in r²SCAN+U was about 1 to 3 eV too narrow (against the measured gaps in Chen and Kaltsoyannis, J. Phys. Chem. C 126, 11426, 2022; Lukens et al., Chemical Science, 2023; and Itoh et al., Journal of Luminescence, 2009)."], "caution": "Some of these results are doubtful; see the notes after them.", "structure": {"cell": {"a": 9.752, "b": 3.997, "c": 10.46, "beta": 106.51}, "sites": [["Ce", "4i", 0.2185, 0, 0.2081], ["Ti", "4i", 0.3773, 0, 0.561], ["O", "4i", 0.1677, 0, 0.4426], ["O", "4i", 0.3484, 0, 0.7309], ["O", "4i", 0.4239, 0, 0.3835], ["Cl", "4i", 0.1116, 0, 0.9026]], "relaxed_in": "r²SCAN+U (U = 1 eV on Ce and 1.4 eV on Ti)", "starting_structure": "a calculated one, made by putting other elements into a structure from the Materials Project or the Crystallography Open Database and relaxing it with the learned potential PET-OMat"}, "values": {"magnetic_order": "ferromagnetic", "kind_of_order_is_decided_in_this_method": false, "net_moment_μB_per_formula_unit": 1.0, "magnetisation_T": 0.12, "site_moments_μB": {"Ce": 0.92}, "list_of_orders": [{"order": "spins opposed in none of the Ce–Ce pairs at 4.00 Å, none at 4.98 Å, all at 5.15 Å and none at 6.29 Å", "energy_meV_per_magnetic_atom": 0.0}, {"order": "spins opposed in none of the Ce–Ce pairs at 4.00 Å, all at 4.98 Å, all at 5.15 Å and all at 6.29 Å", "energy_meV_per_magnetic_atom": 0.0}, {"order": "spins opposed in none of the Ce–Ce pairs at 4.00 Å, all at 4.98 Å, none at 5.15 Å and all at 6.29 Å", "energy_meV_per_magnetic_atom": 0.0}, {"order": "spins opposed in none of the Ce–Ce pairs at 4.00 Å, none at 4.98 Å, all at 5.15 Å and all at 6.29 Å", "energy_meV_per_magnetic_atom": 0.0}, {"order": "parallel spins", "energy_meV_per_magnetic_atom": 0}, {"order": "spins opposed in all of the Ce–Ce pairs at 4.00 Å, half at 4.98 Å, all at 5.15 Å and half at 6.29 Å", "energy_meV_per_magnetic_atom": 0.4}]}, "ground_state": {"method": "r²SCAN+U", "program": "dft", "energy_above_hull_meV_per_atom": 6}, "notes_on_the_results": {"notes": ["By their coarse meshes of k-points, the list's energies can be several meV off.", "The lowest orders that were compared lie within 1 meV per magnetic atom of each other, so in this method the crystal would order only below about 10 K, if at all, unless other pairs of spins couple more strongly.", "The magnetic order is undecided, since the lowest states are too close to rank with confidence. One of them has opposed spins and no net moment, and the values are for another.", "This is the lowest state found from 13 collinear starts. The list's distances and energies, per Ce, are from rougher runs with fewer k-points, on the structure relaxed from parallel spins. The list leaves out further states, from 0.0 up."]}}